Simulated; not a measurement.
{"property": "XPS core-level shifts at a defect", "host": "wurtzite GaN", "formula": "GaN", "space_group": "P6_3mc", "defect": "Be on a site of Ga next to O on a site of N", "symbol": "Be_Ga–O_N(0)", "charge": 0, "series": ["Core-level shifts of Be in wurtzite GaN", "Core-level shifts of O in wurtzite GaN", "Core-level shifts of the host's atoms around a guest on a site of Ga next to O on a site of N in wurtzite GaN"], "method": "Every value is calculated by DFT, and not measured, in the plane-wave PAW program VASP 6.6.1. The cell has 156 sites, on a lattice from r²SCAN in our DFT code, with one mean-value k-point, a cutoff of 410 eV, a finer grid for the density than usual and the PAW files Be_GW, Ga_d_GW, N and O. The start is the lowest state of this charge in an earlier search of many sites, shapes and spins, in r²SCAN and HSE06. Its relaxation is in the meta-GGA r²SCAN, as a closed shell. That state's bonds, charges and core levels are used to choose at most three atoms, within 5.5 Å of the defect. On that structure, r²SCAN, the screened hybrid HSE06 and the GGA PBEsol give each one's binding energy as the difference of two total energies (ΔSCF), without and with a whole core hole. Its electron leaves the cell, the valence electrons relax, and the atoms and the other core electrons are held. The hole has no spin, and there is no spin–orbit coupling. Such an energy holds a constant of the PAW file, so only its shift is given, from a reference in the same supercell. Our own code aligns each cell with the perfect one by its far atoms' core levels, and takes out the potential of a charged defect's images, as Kumagai and Oba's point charges (Phys. Rev. B 89, 195205) in the crystal's calculated static permittivity. Bader charges are from critic2, with the smooth valence density summed in the whole density's basins, so they can differ from all-electron ones. The warm-ups start from neutral atoms' density, which in a charged cell draws a harmless warning from VASP's mixer (BRMIX).", "definitions": "A positive shift is to a higher binding energy. It's that between two peaks of one sample, with one Fermi level, in the limit of few defects. A defect that moves the Fermi level also moves all the peaks together, which isn't counted. A charged defect's own potential is counted, with no screening by free carriers or by a nearby defect of the other sign. The initial-state part is from the Kohn–Sham core level in the ground state, and the screening part is the rest, which is negative where the electrons screen the hole better than at the reference. The final state is the one that an SCF with a closed shell reached, and there are no satellites, widths or intensities. Few atoms lie beside a dilute defect, so a shift doesn't show that its peak could be seen. A small v is a vacancy.", "lab_check": "This method missed its lab check, whose mark was a mean miss of 25%. On 36 shifts of a host's atom with one or two known bonds changed, r²SCAN's mean miss was 0.63 eV, or 56% of the measured shifts' mean size (59% in HSE06 and 52% in PBEsol). Of the 34 that were measured at 0.3 eV or more, it gave 33 the right sign and 1 almost no shift, but it gave the smaller shift of Si–H in silicon the wrong sign. All are lines of O, C, Si, Ge or As, so no metal's line was checked, and none was measured at a lone defect in a bulk crystal. They are of the same bond at a surface, at an interface or in a film, where its strain, screening and charge differ. Our shift was too large in 13 of the 14 where our defect was charged (mostly O–H), and too small in 15 of the 22 where it was neutral. On 6 shifts between two forms of a guest, mostly in heavily doped or implanted samples, r²SCAN's mean miss was 2.55 eV (89%), with every sign right. Most of that miss is from two shifts in SiO₂ between forms of opposite charge, which it made about 2.5 times too large.", "known_error": "In our tests in r²SCAN, a cell about twice as large moved 35 shifts at 16 charged defects by a mean 0.02 eV (1.5% of their mean size) and at most 0.08, and 12 shifts at 6 neutral ones by a mean 0.04 eV (6%) and at most 0.15, at a deep defect in silicon. A cutoff of 600 eV with harder PAW files for the light elements moved 20 shifts by a mean 0.01 eV (0.7%). Like atoms' core levels in the perfect cells differ by up to 0.04 eV, and mostly by under 0.01, so a shift of under 0.1 eV means little. Searching 61 defects again, with three times the random moves, found a lower state at 7 of their 183 stable charges (4%).", "notes": ["For Be 1s, r²SCAN's initial-state shifts are rough, and so are its screening parts. The whole shifts aren't affected."], "lines": [{"line": "Be 1s", "atom": "Be1", "which": "the defect's own Be", "neighbours_in_r²SCAN": "3 N at 1.73 Å", "Bader_charge_in_r²SCAN_e": 1.71, "against": "the line of Be_Ga(-1) in the same crystal", "shift_eV": {"r²SCAN": 0.86, "HSE06": 0.9, "PBEsol": 0.85}, "agreement_between_methods": "The three methods agree on the sign. They span 0.05 eV, or 6% of their mean size.", "alignment_and_images_included_in_r²SCAN_eV": 0.33, "reference_sites_in_r²SCAN": [{"neighbours": "4 N at 1.82 to 1.83 Å", "Bader_charge_e": 1.71}]}, {"line": "O 1s", "atom": "O2", "which": "the defect's own O", "neighbours_in_r²SCAN": "3 Ga at 1.95 Å and 1 Be at 2.34 Å", "Bader_charge_in_r²SCAN_e": -1.33, "against": "the line of O_N(+1) in the same crystal", "shift_eV": {"r²SCAN": -0.95, "HSE06": -0.98, "PBEsol": -0.91}, "agreement_between_methods": "The three methods agree on the sign. They span 0.07 eV, or 7% of their mean size.", "parts_in_r²SCAN_eV": {"initial_state": -1.07, "screening": 0.12}, "alignment_and_images_included_in_r²SCAN_eV": -0.39, "reference_sites_in_r²SCAN": [{"neighbours": "4 Ga at 2.03 to 2.04 Å", "Bader_charge_e": -1.32}]}, {"line": "Ga 2p", "atom": "Ga7", "which": "the Ga whose bonds the defect changes most, or one of several such, which is on or near a site of its own, 2.0 Å from the nearest part of the defect", "neighbours_in_r²SCAN": "3 N at 1.92 to 1.94 Å and 1 O at 1.95 Å", "Bader_charge_in_r²SCAN_e": 1.66, "against": "the line of Ga in the perfect crystal", "shift_eV": {"r²SCAN": 0.37, "HSE06": 0.38, "PBEsol": 0.34}, "agreement_between_methods": "The three methods agree on the sign. They span 0.04 eV, or 11% of their mean size.", "parts_in_r²SCAN_eV": {"initial_state": 0.28, "screening": 0.09}, "alignment_and_images_included_in_r²SCAN_eV": -0.06, "reference_sites_in_r²SCAN": [{"neighbours": "4 N at 1.95 Å", "Bader_charge_e": 1.61}]}], "structure_in_r²SCAN": {"shape": "One Be lies 0.30 Å from a 4-fold site of Ga, with 3 N at 1.73 Å. One O lies on a 4-fold site of N, with 3 Ga at 1.95 Å and 1 Be at 2.34 Å. Those two atoms are 2.34 Å apart.", "largest_force_eV_per_Å": 0.03, "triplet_above_the_closed_shell_at_this_structure_and_k_point_eV": 3.13, "nearest_and_most_shifted_atoms": {"columns": "atom, x, y and z (Å from the defect's middle), Bader charge (e), and initial-state shift (eV; Be 1s, Ga 2p, N 1s and O 1s) from its own site in the perfect crystal, or for one of the defect's own atoms from its reference", "rows": ["Be1 0.001 -0.001 -1.168 +1.71 +0.57", "O2 0.000 0.001 1.168 -1.33 -1.07", "N3 -1.471 -0.852 -1.482 -1.77 -0.37", "N4 1.473 -0.851 -1.481 -1.77 -0.37", "N5 0.001 1.700 -1.482 -1.77 -0.37", "Ga6 1.615 -0.933 1.732 +1.66 +0.27", "Ga7 -1.617 -0.934 1.734 +1.66 +0.28", "Ga8 0.001 1.869 1.736 +1.66 +0.27", "Ga9 1.574 -0.907 -3.439 +1.60 -0.07", "Ga10 -1.575 -0.910 -3.439 +1.60 -0.07", "Ga11 -0.003 1.819 -3.441 +1.60 -0.07", "N12 -0.001 0.000 -4.126 -1.62 -0.15", "N13 -1.585 -0.915 3.676 -1.61 +0.09", "N14 1.590 -0.917 3.674 -1.61 +0.09", "N15 0.004 1.838 3.677 -1.61 +0.09", "Ga16 -3.114 -0.001 -0.885 +1.61 -0.06"]}, "references": {"Be_Ga(-1)": "One Be lies on a 4-fold site of Ga, with 4 N at 1.82 to 1.83 Å.", "O_N(+1)": "One O lies on a 4-fold site of N, with 4 Ga at 2.03 to 2.04 Å."}, "primitive_cell_Å": ["3.1839 0.0000 0.0000", "-1.5920 2.7574 0.0000", "0.0000 0.0000 5.1846"], "supercell_matrix": [[3, -1, 1], [-2, -3, 2], [1, -2, -2]], "nearest_image_Å": 12.6}, "run_times": ["r²SCAN relaxation in VASP, with core levels and a triplet's single point, 3 runs (156 atoms): 1,068 to 1,759 s each on 16 vCPUs (AMD EPYC, Intel Xeon).", "r²SCAN relaxation of the perfect cell in VASP, with core levels (156 atoms): 701 s on 16 vCPUs (AMD EPYC).", "r²SCAN single point in VASP, and its Bader charges in critic2, 4 runs (156 atoms): 385 to 937 s each on 16 vCPUs (AMD EPYC).", "r²SCAN single points without a core hole and with each, in VASP, from a semilocal warm-up, 5 runs (156 atoms): 855 to 1,604 s each on 16 vCPUs (AMD EPYC, Intel Xeon).", "HSE06 single point without a core hole, in VASP, from a semilocal warm-up, 4 runs (156 atoms): 1,798 to 3,015 s each on 16 vCPUs (AMD EPYC, Intel Xeon).", "HSE06 single point with a core hole, in VASP, from a semilocal warm-up, 7 runs (156 atoms): 1,786 to 4,526 s each on 16 vCPUs (AMD EPYC, Intel Xeon).", "PBEsol single points without a core hole and with each, in VASP, from a semilocal warm-up, 5 runs (156 atoms): 486 to 1,536 s each on 16 vCPUs (AMD EPYC, Intel Xeon).", "PBEsol single point without a core hole, in VASP, from a semilocal warm-up (156 atoms): 181 s on 16 vCPUs (Intel Xeon)."]}